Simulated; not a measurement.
{"formula": "LiHoS2", "space_group": "R-3m", "property": "orbital make-up of the electronic states", "method": {"name": "r²SCAN, with Löwdin's projections of the states", "program": "our DFT code", "known_error": "In our tests on 61 crystals, our DFT code and VASP agreed within 0.05 eV on a centre and 1 point on a share nine times in ten, but another choice of orbitals often changes a share by 10 to 60% of itself, and typically moves a centre by 0.1 eV, or by 0.3 for an early metal's d and 0.7 for a metal's p."}, "notes": ["Our DFT code projects the states on free atoms' orbitals, made orthogonal by Löwdin's method, and our own script averages over energy, so counts and shares are approximate.", "A shell's centre is the mean energy of the middle 80% of its filled states, over all its element's atoms, and its marks are the means around their 10% and 90% points. Its count includes its share of the bonds, so a formally empty shell has one too.", "Energies are from the valence-band top, and states are counted down to −17 eV. A shell may have gaps between its marks, so its centre is a mean and needn't be a level. Weight in a distant band can pull a mark far out, and the centre too.", "The shares of the highest filled and the lowest empty state are means over any states that are degenerate with them. Those within 0.3 eV can differ, since a flatter band nearby can outweigh that state.", "The rest of the states lies in shells that aren't named, such as most elements' outer s, or in no orbital, as between the atoms. Most metals' empty p shells aren't projected on, so their neighbours' counts and shares take in part of that weight.", "The d shell of Ho is wide enough to take in part of the neighbours' states, so its weight in the filled states can be too high.", "The remaining notes are on the crystal's structure and ground state.", "Ho is calculated as trivalent, with its 4f electrons held in the core, so their moment and levels are left out. Its PAW file is pslibrary's, regenerated with an added f projector that was set by agreement with VASP.", "The gap in r²SCAN is usually too narrow, but the 4f levels that are left out, above all Pr's and Tb's, can really lie inside a wide gap, and make the real one narrower still."], "caution": "The crystal's structure or ground state is in some doubt; see the notes after the results.", "structure": {"cell": {"a": 3.883, "c": 18.489}, "sites": [["Li", "3a", 0, 0, 0], ["Ho", "3b", 0, 0, 0.5], ["S", "6c", 0, 0, 0.2495]], "relaxed_in": "r²SCAN", "starting_structure": "a calculated one from the Materials Project"}, "values": {"filled_shells": {"Ho 5d": {"electrons_per_atom": 1.8, "centre_eV": null, "lower_mark_eV": null, "upper_mark_eV": -1.2}, "S 3p": {"electrons_per_atom": 4.9, "centre_eV": -1.81, "lower_mark_eV": -3.1, "upper_mark_eV": -0.7}}, "shares_within_0.3_eV_of_the_valence_band_top_percent": {"S 3p": 97, "Ho 5d": 2, "the rest": 2}, "shares_within_0.3_eV_of_the_conduction_band_bottom_percent": {"Ho 5d": 80, "S 3p": 10, "the rest": 10}, "shares_of_the_highest_filled_state_percent": {"S 3p": 98, "the rest": 2}, "shares_of_the_lowest_empty_state_percent": {"Ho 5d": 82, "S 3p": 8, "the rest": 10}}, "ground_state": {"method": "r²SCAN", "program": "our DFT code", "energy_above_hull_meV_per_atom": 0, "magnetic_order_without_4f_moments": "none"}, "notes_on_the_results": {"notes": ["Part of Ho 5d lies far down, among the s bands, which pull its lower mark down to −11.5 eV, and can pull its centre too, which comes out at −3.31 eV, so neither is given as a value.", "The remaining notes are on the crystal's structure and ground state.", "Only estimates put some other structures of this formula higher, so one may still be lower. They rest partly on a stored DFT result in VASP's r²SCAN+rVV10, shifted by a fit to the scale of our DFT code's r²SCAN, and partly on a structure that a learned potential relaxed, and DFT didn't."]}, "run_times": {"this_property": ["Our DFT code, r²SCAN single point with density of states (4 atoms, 8×8×8 k-mesh, 17×17×17 k-mesh for the density of states): 15 s on 4 vCPUs (AMD EPYC)."]}}